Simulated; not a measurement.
{"formula": "Zr5CuSn3", "space_group": "P6_3/mcm", "property": "shifts of the vibrations at Γ with pressure", "method": {"name": "harmonic modes at Γ, from force constants by perturbation theory in r²SCAN, in cells with 2% less and more volume, with the shape and atoms relaxed", "program": "The DFT code, with our own scripts for the modes and their slopes", "known_error": "In our only test on a metal, Sb, the slope was nearly twice the measured one, while in 14 insulators without moments, half of 62 measured slopes, all under 10 cm⁻¹ per GPa, were met within 0.4."}, "notes": ["A Grüneisen parameter is −d ln ν/d ln V, and a slope is that times the frequency over the bulk modulus, both at zero pressure and 0 K.", "Under 50 cm⁻¹ neither a Grüneisen parameter nor a slope counts as a value, since a small error in the forces can change them much.", "In our tests, two codes' Grüneisen parameters differed by up to 0.15 for lines above 170 cm⁻¹, and mostly by up to 0.4 for those from 90 to 150, and none under 90 was compared. For a line near 90 cm⁻¹ that pressure softens fast, they were −5.9 and −4.4.", "In our tests on 20 non-magnetic metals in r²SCAN, 1.5 times the k-points along each axis changed the highest line's Grüneisen parameter by 3% or less in 18, and by 10 and 14% in the other two.", "The k-points can move a metal's low modes far: in our tests a denser mesh raised one by half in one metal, and made a large imaginary one real in another.", "The values leave out spin–orbit coupling."], "caution": "Some of these results are doubtful; see the notes after them.", "values": {"highest_mode_slope_cm-1_per_GPa": 3.5, "highest_mode_gruneisen_parameter": 1.63, "least_gruneisen_parameter_of_modes_from_50_cm-1": 0.6, "modes": [{"frequency_cm-1": 41, "symmetry": "B1u", "allowed_in": "neither Raman nor infrared", "gruneisen_parameter": null, "slope_cm-1_per_GPa": null, "kinetic_energy_and_motion": "Cu 48%, Zr 39%"}, {"frequency_cm-1": 68, "symmetry": "E2u", "allowed_in": "neither Raman nor infrared", "gruneisen_parameter": 1.1, "slope_cm-1_per_GPa": 0.6, "kinetic_energy_and_motion": "Zr 45%, Sn 40%, Cu 15%"}, {"frequency_cm-1": 73, "symmetry": "E1g", "allowed_in": "Raman", "gruneisen_parameter": 0.6, "slope_cm-1_per_GPa": 0.3, "kinetic_energy_and_motion": "Sn 61%, Zr 39%"}, {"frequency_cm-1": 82, "symmetry": "E1u", "allowed_in": "infrared", "gruneisen_parameter": 1.7, "slope_cm-1_per_GPa": 1.2, "kinetic_energy_and_motion": "Cu 48%, Zr 45%"}, {"frequency_cm-1": 87, "symmetry": "E2g", "allowed_in": "Raman", "gruneisen_parameter": 1.6, "slope_cm-1_per_GPa": 1.2, "kinetic_energy_and_motion": "Sn 56%, Zr 44%"}, {"frequency_cm-1": 106, "symmetry": "B2g", "allowed_in": "neither Raman nor infrared", "gruneisen_parameter": 1.0, "slope_cm-1_per_GPa": 0.9, "kinetic_energy_and_motion": "Sn 60%, Zr 40%"}, {"frequency_cm-1": 112, "symmetry": "A2g", "allowed_in": "neither Raman nor infrared", "gruneisen_parameter": 1.3, "slope_cm-1_per_GPa": 1.3, "kinetic_energy_and_motion": "Sn 61%, Zr 39%"}, {"frequency_cm-1": 115, "symmetry": "A2u", "allowed_in": "infrared", "gruneisen_parameter": 1.6, "slope_cm-1_per_GPa": 1.6, "kinetic_energy_and_motion": "Cu 63%, Zr 28%"}, {"frequency_cm-1": 117, "symmetry": "A1g", "allowed_in": "Raman", "gruneisen_parameter": 1.3, "slope_cm-1_per_GPa": 1.3, "kinetic_energy_and_motion": "Sn 59%, Zr 41%"}, {"frequency_cm-1": 119, "symmetry": "E1u", "allowed_in": "infrared", "gruneisen_parameter": 1.6, "slope_cm-1_per_GPa": 1.7, "kinetic_energy_and_motion": "Sn 57%, Zr 42%"}, {"frequency_cm-1": 123, "symmetry": "B2u", "allowed_in": "neither Raman nor infrared", "gruneisen_parameter": 1.2, "slope_cm-1_per_GPa": 1.3, "kinetic_energy_and_motion": "Sn 57%, Zr 43%"}, {"frequency_cm-1": 127, "symmetry": "E2g", "allowed_in": "Raman", "gruneisen_parameter": 1.6, "slope_cm-1_per_GPa": 1.7, "kinetic_energy_and_motion": "Zr 51%, Sn 49%"}, {"frequency_cm-1": 129, "symmetry": "E2u", "allowed_in": "neither Raman nor infrared", "gruneisen_parameter": 1.8, "slope_cm-1_per_GPa": 2.0, "kinetic_energy_and_motion": "Cu 51%, Sn 43%"}, {"frequency_cm-1": 132, "symmetry": "B1u", "allowed_in": "neither Raman nor infrared", "gruneisen_parameter": 1.8, "slope_cm-1_per_GPa": 2.0, "kinetic_energy_and_motion": "Sn 64%, Cu 33%"}, {"frequency_cm-1": 135, "symmetry": "B1g", "allowed_in": "neither Raman nor infrared", "gruneisen_parameter": 1.6, "slope_cm-1_per_GPa": 1.8, "kinetic_energy_and_motion": "Zr 100%"}, {"frequency_cm-1": 148, "symmetry": "E1g", "allowed_in": "Raman", "gruneisen_parameter": 1.8, "slope_cm-1_per_GPa": 2.2, "kinetic_energy_and_motion": "Zr 91%"}, {"frequency_cm-1": 150, "symmetry": "A2u", "allowed_in": "infrared", "gruneisen_parameter": 1.8, "slope_cm-1_per_GPa": 2.2, "kinetic_energy_and_motion": "Zr 56%, Sn 42%"}, {"frequency_cm-1": 162, "symmetry": "B2g", "allowed_in": "neither Raman nor infrared", "gruneisen_parameter": 2.7, "slope_cm-1_per_GPa": 3.8, "kinetic_energy_and_motion": "Zr 60%, Sn 40%"}, {"frequency_cm-1": 163, "symmetry": "E2g", "allowed_in": "Raman", "gruneisen_parameter": 1.6, "slope_cm-1_per_GPa": 2.3, "kinetic_energy_and_motion": "Zr 98%"}, {"frequency_cm-1": 167, "symmetry": "A2u", "allowed_in": "infrared", "gruneisen_parameter": 1.8, "slope_cm-1_per_GPa": 2.5, "kinetic_energy_and_motion": "Zr 63%, Cu 28%"}, {"frequency_cm-1": 170, "symmetry": "E2u", "allowed_in": "neither Raman nor infrared", "gruneisen_parameter": 2.2, "slope_cm-1_per_GPa": 3.2, "kinetic_energy_and_motion": "Zr 57%, Cu 27%, Sn 16%"}, {"frequency_cm-1": 171, "symmetry": "E2u", "allowed_in": "neither Raman nor infrared", "gruneisen_parameter": 1.62, "slope_cm-1_per_GPa": 2.4, "kinetic_energy_and_motion": "Zr 93%"}, {"frequency_cm-1": 180, "symmetry": "E2g", "allowed_in": "Raman", "gruneisen_parameter": 1.78, "slope_cm-1_per_GPa": 2.8, "kinetic_energy_and_motion": "Zr 51%, Sn 49%"}, {"frequency_cm-1": 181, "symmetry": "A1g", "allowed_in": "Raman", "gruneisen_parameter": 2.06, "slope_cm-1_per_GPa": 3.2, "kinetic_energy_and_motion": "Zr 59%, Sn 41%"}, {"frequency_cm-1": 185, "symmetry": "E1u", "allowed_in": "infrared", "gruneisen_parameter": 1.88, "slope_cm-1_per_GPa": 3.0, "kinetic_energy_and_motion": "Zr 58%, Sn 38%"}, {"frequency_cm-1": 189, "symmetry": "E1g", "allowed_in": "Raman", "gruneisen_parameter": 1.84, "slope_cm-1_per_GPa": 3.0, "kinetic_energy_and_motion": "Zr 69%, Sn 31%"}, {"frequency_cm-1": 190, "symmetry": "E1u", "allowed_in": "infrared", "gruneisen_parameter": 1.85, "slope_cm-1_per_GPa": 3.0, "kinetic_energy_and_motion": "Zr 57%, Cu 35%"}, {"frequency_cm-1": 193, "symmetry": "A2g", "allowed_in": "neither Raman nor infrared", "gruneisen_parameter": 1.58, "slope_cm-1_per_GPa": 2.6, "kinetic_energy_and_motion": "Zr 72%, Sn 28%"}, {"frequency_cm-1": 195, "symmetry": "E1u", "allowed_in": "infrared", "gruneisen_parameter": 1.71, "slope_cm-1_per_GPa": 2.9, "kinetic_energy_and_motion": "Sn 49%, Zr 46%"}, {"frequency_cm-1": 197, "symmetry": "B2u", "allowed_in": "neither Raman nor infrared", "gruneisen_parameter": 1.82, "slope_cm-1_per_GPa": 3.1, "kinetic_energy_and_motion": "Zr 57%, Sn 43%"}, {"frequency_cm-1": 198, "symmetry": "B1u", "allowed_in": "neither Raman nor infrared", "gruneisen_parameter": 1.97, "slope_cm-1_per_GPa": 3.4, "kinetic_energy_and_motion": "Zr 58%, Sn 22%, Cu 19%"}, {"frequency_cm-1": 199, "symmetry": "E2g", "allowed_in": "Raman", "gruneisen_parameter": 1.76, "slope_cm-1_per_GPa": 3.0, "kinetic_energy_and_motion": "Zr 57%, Sn 43%"}, {"frequency_cm-1": 240, "symmetry": "B1u", "allowed_in": "neither Raman nor infrared", "gruneisen_parameter": 1.46, "slope_cm-1_per_GPa": 3.0, "kinetic_energy_and_motion": "Zr 99%"}, {"frequency_cm-1": 249, "symmetry": "A2g", "allowed_in": "neither Raman nor infrared", "gruneisen_parameter": 1.63, "slope_cm-1_per_GPa": 3.5, "kinetic_energy_and_motion": "Zr 89%"}], "bulk_modulus_GPa": 117, "percent_change_of_axes_for_1_percent_of_volume": {"a": 0.31, "c": 0.38}}, "structure": {"cell": {"a": 8.651, "c": 5.869}, "sites": [["Zr", "4d", "1/3", "2/3", 0], ["Zr", "6g", 0.2616, 0, 0.25], ["Cu", "2b", 0, 0, 0], ["Sn", "6g", 0.6136, 0, 0.25]], "relaxed_in": "r²SCAN", "starting_structure": "a calculated one from the Materials Project"}, "ground_state": {"method": "r²SCAN", "program": "dft", "energy_above_hull_meV_per_atom": 0, "magnetic_order": "none"}, "notes_on_the_results": {"notes": ["If it's really a metal, free electrons largely hide the infrared lines.", "A separate calculation of its harmonic spectrum, by frozen waves, found no imaginary mode at its own wavevectors."]}, "run_times": {"this_property": ["r²SCAN relaxation in a fixed cell, 5 runs (18 atoms, 324 k-points): from 13 s (1 step) to 29 s (4 steps) on 16 vCPUs (AMD EPYC), summing to 1.7 min.", "r²SCAN DFPT Γ-point phonons with their ground state, 3 runs (18 atoms, 324 k-points): 43 to 52 min each on 16 vCPUs (AMD EPYC), summing to 2.4 h.", "Together these used 38 vCPU-hours."]}}